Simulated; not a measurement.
{"title": "ClF₃ breaking its Cl–F bond, on bare tetragonal SrTiO₃(001), SrO-ended", "sort": "an etchant's dissociation", "process": "chemical etching, by neutral molecules or atoms in a vacuum, with no ions, light or solvent", "equation": "the surface + ClF₃(g) → ClF₂ (on 3 Sr) + F (on 2 Sr)", "notation": "A star marks an atom that is bound to the rest of the solid, a dot a dangling bond, and (g) one molecule or atom in the gas.", "surface": "bare tetragonal SrTiO₃(001), SrO-ended.", "molecules": ["ClF₃, chlorine trifluoride"], "series": [{"series": "A molecule breaks one of its bonds on a bare surface (the surface: bare tetragonal SrTiO₃(001), SrO-ended)", "what_changes": "the etchant", "here": "ClF₃"}, {"series": "A molecule breaks one of its bonds on a bare surface (the etchant: ClF₃)", "what_changes": "the surface and its site", "here": "bare tetragonal SrTiO₃(001), SrO-ended"}], "method": {"slab": "The slab was cut from the bulk crystal, with 5 planes, of which the lowest 2 are held. Its back is bare and relaxed. For this record DFT relaxed all but the 40 held atoms of the slab's 96 (Sr₂₄Ti₁₆O₅₆), in a periodic cell of 11.00 by 11.00 Å at 90° (1.21 nm²) that is 25 Å high.", "dft": "Plane-wave PAW DFT, with a cutoff of 570 eV (around which the plane waves fade out), a 2×2 mesh of k-points shifted from Γ by 0.5 and 0.5 of a step, Gaussian smearing of 0.01 eV and a dipole correction. Each gas is one molecule in a box, at the same cutoff. Structures were converged on r²SCAN+rVV10's own forces, to 0.03 eV/Å unless a doubt says otherwise, by our optimiser, in which a learned potential only chooses the next point. Each energy is then a single point with a search for lower electronic states, magnetic ones included. The values in HSE06-D3(BJ), rev-vdW-DF2 and RPBE are such single points on r²SCAN+rVV10's structures, and not those methods' own minima or saddles. RPBE has no dispersion term, so can put a state that dispersion binds, as it does a large adsorbed molecule, far too high.", "search": "Paths were searched with the potential PET-MAD (PET-MAD-S 1.6, learned from r²SCAN without spin), with D3(BJ) added. From 2 choices of reacting atoms it relaxed 80 poses with the bonds half made, tried to climb from 4 of them to saddles, and drove the bonds from 10 other starts, and found 10 paths, repeats included. One of the lowest paths was then tried in DFT. A lower path, or another reaction altogether, may exist. Any barrier between the gas and the path's start wasn't searched for in DFT. Beside those counts, a second search from 24 new starts, with another learned potential, offered DFT one further path. The lowest product was sought from poses of the whole gas, and then by 626 relaxations in another learned potential, with the fragments set down at random sites or as in like cases' products. DFT relaxed 2 of the forms that those searches gave. The times that are listed leave out those searches' runs on the potentials.", "zero_point_terms": "They are harmonic, from the vibrations of 10 atoms at and around the reacting bonds, with all the others held."}, "known_errors": ["This sort of step hasn't been checked against measurements. Where 17 saddles from the same search were set against experiments, mostly for small molecules on silicon and metals, r²SCAN+rVV10's energy from the gas was off by 0.38 eV on average (70% of their mean size), and too low in 16.", "In a random 44 steps with a whole barrier, a harder search from another seed moved that by a mean 0.04 eV (3%), and lowered no highest saddle by over 0.05 eV, but in two it found only a barrier 0.3 or 0.5 eV (5 or 48%) higher. Of eight with a partial or stray path, it lowered one by 1.05 eV (75% of those barriers' mean). Of 11 with no barrier, it gave a saddle in one. ", "Energies are electronic ones, extrapolated to no smearing, with no zero-point, thermal or entropy terms and no spin–orbit coupling. They hold for this slab and coverage, and the slab's size wasn't varied for this case."], "doubts": ["This slab is the plain cut of the crystal's low-temperature form, and leaves out any reconstruction of the real face.", "Some of these results are doubtful; see the notes after them."], "reacting_bonds": {"mechanism_searched": "One Cl–F bond parts. The halves were drawn towards open atoms of the surface, but are free to end anywhere, or to part further.", "site_and_mechanism": "with F drawn to Sr and Cl to O", "bonds_to_break": ["F99–Cl97"], "pairs_that_the_search_drew_together": ["Sr81–F99", "O89–Cl97"]}, "outcome": "No barrier was found along this path. DFT followed it downhill to the reacted state. It starts 0.41 eV below the reactants apart, with the gas's nearest atom 4.0 Å from one of the surface's. The lowest product found with no other bond of the gas parted is ClF₂ (on 1 O and 3 Sr) + F (on 2 Sr).", "values": [{"quantity": "barrier from the path's start to its end", "definition": "No saddle was found, in r²SCAN+rVV10. The other methods didn't test that.", "eV": {"r²SCAN+rVV10": 0.0}}, {"quantity": "reaction energy", "definition": "The energy of the path's end less that of the reactants apart. It's negative where the step releases energy. The product is the minimum in which this path ends, and may not be the lowest.", "eV": {"r²SCAN+rVV10": -4.04, "HSE06-D3(BJ)": -3.74, "rev-vdW-DF2": -3.68, "RPBE": -3.39}, "agreement": "The slab's 3 methods with dispersion agree on the sign, and span 0.36 eV, or 9% of r²SCAN+rVV10's value. RPBE, without dispersion, has the same sign as r²SCAN+rVV10.", "zero_point_term_to_add_eV": {"r²SCAN+rVV10": -0.02}}, {"quantity": "reaction energy to the lowest product found", "definition": "The energy of the same bond's splitting, to the lowest product of a separate search over sites and conformers, which a learned potential proposed and DFT relaxed. No path to that product was calculated. This case's series take this value. In it Cl97 is bonded to O89, F98, F100, Sr83 and Sr86; F99 is bonded to Sr81 and Sr85. The lowest product also has Ti57–O89 parted, which its energy includes.", "eV": {"r²SCAN+rVV10": -4.22, "HSE06-D3(BJ)": -4.15, "rev-vdW-DF2": -3.98, "RPBE": -3.58}, "agreement": "The slab's 3 methods with dispersion agree on the sign, and span 0.24 eV, or 6% of r²SCAN+rVV10's value. RPBE, without dispersion, has the same sign as r²SCAN+rVV10."}], "states": {"about": "All of these are r²SCAN+rVV10's, unless a key names another method. An atom's number is its place in the cell, and a bonded neighbour is any atom within about 1.3 times the sum of the covalent radii, which at a saddle can be a mere contact. Energies count from the surface before the step, with any arriving gas far away. Atoms' moments are Hirshfeld's. A slab's gap and edges are those of the whole thin slab at its k-points, surface states and underside included, so they aren't the material's own. Those points omit Γ, so they can overstate even the slab's gap, and serve only to compare states. Where a molecule has no bound empty level, its LUMO is a state of its box. The dipole is the whole cell's, and is positive where its positive end is on top.", "in_order": [{"state": "the surface before the step", "is": "a minimum", "bonded_neighbours_Å": {"Sr81": "8 O at 2.56 to 2.76", "O89": "Ti57 1.92, Sr83 2.75, Sr86 2.76, Sr85 2.76, Sr81 2.76"}, "bader_charges_e": {"Sr81": 1.61, "O89": -1.39}, "gap_eV": {"r²SCAN+rVV10": 2.74, "HSE06-D3(BJ)": 3.88}, "band_edges_from_the_vacuum_eV": {"r²SCAN+rVV10": {"highest_filled": -4.13, "lowest_empty": -1.4}, "HSE06-D3(BJ)": {"highest_filled": -4.77, "lowest_empty": -0.89}}, "dipole_e_Å": 0.0}, {"state": "the arriving gas", "is": "a molecule of ClF₃", "lengths_Å": {"F99–Cl97": 1.61}, "bonded_neighbours_Å": {"Cl97": "F99 1.61, F98 1.71, F100 1.71", "F99": "Cl97 1.61"}, "bader_charges_e": {"Cl97": 1.31, "F99": -0.37}, "homo_lumo_gap_eV": {"r²SCAN+rVV10": 3.45, "HSE06-D3(BJ)": 5.12}}, {"state": "the path's start", "is": "no minimum, but the point from which DFT's free relaxation began, as the potential's search placed it", "energy_eV": -0.41, "lengths_Å": {"F99–Cl97": 1.94, "Sr81–F99": 4.68, "O89–Cl97": 4.23}}, {"state": "the path's end", "is": "a minimum", "energy_eV": -4.04, "lengths_Å": {"F99–Cl97": 5.42, "Sr81–F99": 5.02, "O89–Cl97": 2.8}, "bonded_neighbours_Å": {"Sr81": "F100 2.50, O69 2.57, O94 2.58, O91 2.61, O66 2.66, O77 2.74, O93 2.88, O74 2.92, Cl97 3.24", "O89": "Ti57 2.01, Sr83 2.50, Sr86 2.51", "Cl97": "F100 1.84, F98 1.91, Sr85 3.07, Sr81 3.24", "F99": "Sr82 2.35, Sr86 2.37"}, "bader_charges_e": {"Sr81": 1.64, "O89": -0.97, "Cl97": 0.29, "F99": -0.81, "sum over the atoms from the gas": -1.7}, "moments_muB": {"cell": 2.0, "O90": 0.68, "O89": 0.63, "O68": 0.26, "O67": 0.19}, "gap_eV": {"r²SCAN+rVV10": 1.12, "HSE06-D3(BJ)": 2.28}, "dipole_e_Å": -1.06, "other_bonds_since_the_reactants": "Sr81–Cl97, Sr81–F100, Sr82–F99, Sr83–F98, Sr85–Cl97, Sr85–F98 and Sr86–F99 formed"}]}, "structures": {"about": "Positions in Å of the reacting groups and the atoms that hold them, with the vacuum along +z. The minima and saddles are r²SCAN+rVV10's. The slab is periodic in its plane, so two bonded atoms may be printed a cell apart.", "the path's start": "Ti57 11.01 0.01 11.93; Sr81 13.75 0.01 13.73; Sr82 13.76 5.51 13.69; Sr83 8.27 0.02 13.74; Sr85 11.00 2.75 13.71; Sr86 11.01 -2.72 13.76; O89 11.01 0.01 13.82; Cl97 11.55 0.37 18.00; F98 9.82 0.56 17.61; F99 11.45 -1.51 17.51; F100 13.26 0.18 18.36", "the path's end": "Ti57 11.04 -0.01 11.84; Sr81 13.90 -0.02 13.79; Sr82 13.83 5.53 13.83; Sr83 8.25 0.05 13.78; Sr85 10.94 2.76 13.79; Sr86 11.09 -2.95 13.86; O89 10.69 -0.47 13.76; Cl97 11.70 0.82 16.03; F98 9.91 1.37 15.67; F99 12.21 -4.53 15.24; F100 13.46 0.31 16.24"}, "notes_on_the_results": {"doubts": ["The total spin changes between the path's start and the path's end. The crossing between the spin states wasn't calculated, and may lie higher or slow the step."]}, "run_times": ["search for the step's paths with the learned potential PET-MAD and D3(BJ) (100 atoms): 669 s on 16 vCPUs (AMD EPYC).", "starts for a second search with the learned potential PET-MAD and D3(BJ) (100 atoms): 395 s on 8 vCPUs (AMD EPYC).", "searches for saddles and their ends with a learned potential, and not DFT (100 atoms): 15 s on one shared H100.", "single points on a second search's paths with the learned potential PET-MAD and D3(BJ) (100 atoms): 94 s on 4 vCPUs (AMD EPYC).", "r²SCAN+rVV10 relaxation, with the learned potential PET-MAD choosing the steps, 3 runs (96 to 100 atoms): 88 to 301 s each on 16 vCPUs (AMD EPYC 9755, Intel Xeon 6975P-C).", "r²SCAN+rVV10 single point, with a search for lower electronic states, 7 runs (96 to 100 atoms): 232 to 1,440 s each on 16 vCPUs (AMD EPYC, AMD EPYC 9755).", "r²SCAN+rVV10 relaxation of a molecule in the DFT code, with the learned potential PET-MAD choosing the steps (4 atoms): 16 s on 8 vCPUs (AMD EPYC).", "r²SCAN+rVV10 single point of a molecule in the DFT code, with a search for lower electronic states (4 atoms): 16 s on 8 vCPUs (AMD EPYC).", "r²SCAN+rVV10 search for saddles and their ends in the DFT code, with the learned potential PET-MAD choosing the steps, 2 runs (100 atoms): 1,050 to 7,625 s each on 16 vCPUs (Intel Xeon).", "rev-vdW-DF2 single point, with a search for lower electronic states, 3 runs (96 to 100 atoms): 112 to 391 s each on 16 vCPUs (AMD EPYC, AMD EPYC 9755).", "RPBE single point, with a search for lower electronic states, 3 runs (96 to 100 atoms): 116 to 780 s each on 16 vCPUs (AMD EPYC, AMD EPYC 9755, Intel Xeon).", "HSE06-D3(BJ) single point, with a search for lower electronic states, 2 runs (100 atoms): 32 to 46 s each on one H100.", "ωB97M-V single point, with a search for lower electronic states (100 atoms): 83 s on one H100.", "rev-vdW-DF2 single point of a molecule in the DFT code, with a search for lower electronic states (4 atoms): 15 s on 8 vCPUs (AMD EPYC).", "RPBE single point of a molecule in the DFT code, with a search for lower electronic states (4 atoms): 6 s on 8 vCPUs (AMD EPYC).", "HSE06-D3(BJ) single point of a molecule in the DFT code, with a search for lower electronic states (4 atoms): 34 s on 8 vCPUs (Intel Xeon).", "HSE06-D3(BJ) single point, with a search for lower electronic states (96 atoms): 1,374 s on 16 vCPUs (AMD EPYC).", "r²SCAN+rVV10 force constants by finite differences in the DFT code, 2 runs (96 to 100 atoms): 1,086 to 5,694 s each on 16 vCPUs (AMD EPYC, AMD EPYC 9755).", "r²SCAN+rVV10 force constants by finite differences in the DFT code (4 atoms): 137 s on 8 vCPUs (Intel Xeon)."]}